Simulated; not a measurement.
{"formula": "Mo2GaC", "space_group": "P6_3/mmc", "property": "core-level shift in X-ray photoemission", "of": {"line": "C 1s", "reference": "graphite, in space group 194"}, "method": {"name": "r²SCAN without spin–orbit coupling, with a core electron lifted to the Fermi level on one atom in a supercell of 72 atoms, and the valence electrons relaxed (ΔSCF). Our own script subtracts the reference crystal's result", "program": "VASP 6.6.1", "known_error": "In our tests on 43 lines of metals it missed the measured shifts by 0.3 eV on average, and Pd's and Pt's in intermetallics were about 0.6 too high."}, "notes": ["A positive shift is a higher binding energy than the reference's. The initial-state part is from the level's depth in the ground state, and the screening part is positive where the hole is screened less well than in the reference. Satellites, vibrations and surfaces are left out.", "The level's depth is from the crystal's own cell, and the screening part from two runs of the supercell with the same settings, with the hole and without. There the hole's atom is a species of its own, and the others may have softer PAW files.", "The reference was calculated at its measured structure."], "values": {"binding_energy_from_the_fermi_level_eV": 283.72, "binding_energy_shift_eV": -0.68, "initial_state_part_eV": 0.5, "screening_part_eV": -1.18, "counted_from": "the Fermi level", "reference_counted_from": "the Fermi level"}, "structure": {"cell": {"a": 3.056, "c": 13.09}, "sites": [["Mo", "4f", "1/3", "2/3", 0.5889], ["Ga", "2c", "1/3", "2/3", 0.25], ["C", "2a", 0, 0, 0]], "relaxed_in": "r²SCAN", "starting_structure": "a calculated one from the Materials Project"}, "ground_state": {"method": "r²SCAN", "program": "our DFT code", "energy_above_hull_meV_per_atom": 46, "magnetic_order": "none"}, "run_times": {"this_property": ["VASP, r²SCAN ground state with its core levels, 2 runs: 23 s (4 atoms, 7,290 k-points) and 1.8 min (8 atoms, 1,024 k-points) on 16 vCPUs (AMD EPYC).", "VASP, r²SCAN ΔSCF core-level binding energy from a ground state and a core-hole run, 2 runs (48 k-points): 6.3 min (96 atoms) and 16 min (72 atoms) on 16 vCPUs.", "Together these used 6.7 vCPU-hours.", "Its runs, timed or not, include those on its reference."]}}